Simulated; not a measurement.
{"formula": "Cs3Ce2US6", "space_group": "C2/m", "property": "magnetic ground state among collinear orders", "method": {"name": "r²SCAN+rVV10", "program": "dft", "known_error": "On compounds of Ce, Yb and the actinides in our tests, it told rightly whether a magnet has a net moment or is an antiferromagnet in 29 of 41, and gave moments to 30 of 43 that have no magnetic order. Its competing phases and elements may have used any of our builds. Put on one zero, their energies agreed within 0.13 meV per atom in nine of ten, but about one magnetic run in fifty ended in another state."}, "notes": ["The moments are spins alone, and a site's is that within a sphere whose radius is about 0.4 of its atom's shortest bond.", "The values with spin–orbit coupling rest on a further run, with no atom moved and the spins started along c. All the others leave it out. A small change in Ce's spin doesn't show that the coupling matters little.", "r²SCAN leaves the 4f electron of trivalent Ce at the Fermi level, which can make an insulator a metal. A partly filled 4f shell has several states in r²SCAN, and a calculation can end in one that is up to 0.1 eV per atom above the lowest.", "A partly filled 5f shell has several states in r²SCAN, and a calculation can end in one that is up to 0.1 eV per atom above the lowest, with another gap and another ranking of the magnetic orders.", "The moments on uranium are the spins alone, without the orbital moment, which opposes the spin and is usually as large or larger. The real moments on uranium, and their order, may be quite different, or they may vanish.", "r²SCAN puts the filled 5f levels of uranium too high and the empty ones too low, so the real gap may be much wider than r²SCAN's.", "The moment on Ce is the spin alone, without the orbital moment, which opposes the spin and is usually larger."], "caution": "Some of these results are doubtful; see the notes after them.", "structure": {"cell": {"a": 7.34, "b": 12.716, "c": 8.393, "beta": 106.95}, "sites": [["Cs", "2a", 0, 0, 0], ["Cs", "4g", 0, 0.332, 0], ["Ce", "4h", 0, 0.1666, 0.5], ["U", "2d", 0, 0.5, 0.5], ["S", "4i", 0.2332, 0, 0.6876], ["S", "8j", 0.227, 0.3353, 0.6869]], "relaxed_in": "r²SCAN+rVV10", "starting_structure": "a calculated one from the Alexandria database"}, "values": {"magnetic_order": "ferromagnetic", "kind_of_order_is_decided_in_this_method": false, "net_moment_μB_per_formula_unit": 5.0, "magnetisation_T": 0.16, "site_moments_μB": {"Ce": 1.03, "U": 2.59}, "with_spin_orbit": {"sizes_of_spin_moments_μB": {"Ce": 1.03, "U": 2.4}, "net_spin_moment_μB_per_formula_unit": 4.86}, "without_it_on_the_same_k_points": {"sizes_of_spin_moments_μB": {"Ce": 1.02, "U": 2.59}, "net_spin_moment_μB_per_formula_unit": 5.0}}, "ground_state": {"method": "r²SCAN+rVV10", "program": "dft", "energy_above_hull_meV_per_atom": 2}, "notes_on_the_results": {"notes": ["By their coarse meshes of k-points, the list's energies can be several meV off.", "The magnetic order is undecided, since the lowest states are too close to rank with confidence. One of them has opposed spins and no net moment, and the values are for another.", "No state is clearly lower than this one, of those found from 15 collinear starts. The list's distances and energies, per Ce or U atom, are from rougher runs with fewer k-points, on the structure relaxed from parallel spins. With the two compared states relaxed and with the full k-points, the best other state lies 0.6 meV per Ce or U atom higher. The gap depends on the order: in r²SCAN+rVV10 and on the same k-points, another state, with opposed spins and no net moment, has a gap that is 0.15 eV wider. The list leaves out further states, from +0.1 up."]}}